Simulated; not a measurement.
{"material": "amorphous Zr₀.₇La₀.₃O₁.₈₅ on InAlAs₂", "family": "amorphous insulators on silicon, germanium and other cubic channels", "design": {"channel": "InAlAs2", "host": "Zr", "guest": "La", "share": 0.3, "nitrogen": 0}, "what": "one periodic stack of amorphous Zr₀.₇La₀.₃O₁.₈₅ and InAlAs₂(001), with two interfaces", "formula": "Al24In24La14Zr33As40O99", "method": "A stack is periodic, with two abrupt interfaces on InAlAs₂(001), and has no native oxide, interlayer, hydrogen or fixed charge. Both of the channel's faces end in Al and In. The insulator has just enough extra anions to take the electrons of the faces' cut bonds. The channel is an unstrained, ordered cell of eight atoms, and not a random alloy. The insulator was melted and quenched between the faces by the learned potential PET-MAD, with every mass set to 25 u, under restraints that keep the channel whole, its back bonds free of anions, the anions apart and the film unpolarised. Then r²SCAN relaxed it for up to about eight steps at one k-point, with the channel's inner planes held, and lined up the two sides by the potentials at their atoms. The insulator's edges are medians over 6 cells of the glass alone, which PET-MAD quenched and r²SCAN relaxed. They are from PBE0 with 1/ε∞ of exact exchange, in one snapshot of PET-MAD's zero-point and 300 K vibrations. The channel's edges are HSE06's at r²SCAN's lattice, with the valence edge raised as spin–orbit coupling raises r²SCAN's. The code is our DFT code, but for the channel's lattice and spin–orbit shift and the glass's ε∞, which are VASP's.", "check_against_measurements": {"summary": "This method failed its check, against internal photoemission from one group on 12 channels and photoemission from seven groups on silicon. Between channels, a change in the insulator's conduction edge over the channel's valence edge was 0.68 eV off (root mean square), where 0.5 was allowed and predicting no change gives 0.70. A change of insulator was 0.69 eV off for electrons, against 0.64, and 0.87 for holes, against 0.92. Without silica, both were about twice as far off as predicting no change. Against internal photoemission, the conduction edges of insulators other than silica lay 0.5 eV too low on silicon, on average, and 0.5 eV too high on germanium. Barriers for holes were 0.7 eV too high on average, and Al₂O₃'s and HfO₂'s on silicon 0.9 to 2.3 eV too high. Nine of the alloy channels weren't compared, SiGe among them. The channel's gap, which the barrier for electrons subtracts, is unchecked, as are the density, the permittivity and the bonds.", "properties": {}}, "caveats": ["The potential feels no long-range field, and it sets where the ions near the interface end up, and so the interface's dipole. Melting eight pairs again in r²SCAN moved their mean barriers by up to 0.7 eV, and the standard errors leave that out.", "A stack has a gap if r²SCAN gives it over 0.3 eV at its one k-point. The others are averaged in, and the mean is unsound if they are the majority.", "By our own rule, a cell is partly crystallised if its cations' strongest Bragg peak is over half a perfect crystal's. Glassy ones have 0.15 to 0.4 of it, and some lie between.", "The hybrid's gaps of these glasses can miss those of real films by about 2 eV either way. Silica's is 9.9 eV against a measured 8.9 (Afanas'ev and Stesmans, 2000)."], "this_stack": {"electron_barrier_ev": 1.317, "hole_barrier_ev": 3.049, "r2scan_gap_at_one_k_point_ev": 1.642}, "mean_of_all_stacks": {"electron_barrier_ev": 1.54, "hole_barrier_ev": 2.827, "percent_with_a_gap": 100.0}, "partly_crystallised": false, "strongest_bragg_peak_of_the_cations": 0.487, "mean_atom_of_the_channel_faces": {"bonds_to_insulator_anions": 2.312, "bonds_to_insulator_cations": 0.062, "bonds_along_the_face": 0.0, "share_with_under_four_bonds": 0.0}, "largest_force_left_ev_angstrom": 0.086, "quench_ps": 13.8, "structure_from_learned_potential": {"lattice_angstrom": [[11.771, 0.0, 0.0], [0.0, 11.771, 0.0], [0.0, 0.0, 31.86]], "sites_fractional": [["Al", 0.01, 0.9934, 0.4621], ["In", 0.2135, 0.2178, 0.4618], ["Al", 0.9876, 0.4987, 0.4652], ["In", 0.2096, 0.7073, 0.4662], ["Al", 0.5476, 0.0519, 0.4671], ["In", 0.768, 0.2771, 0.4486], ["Al", 0.5767, 0.4609, 0.4745], ["In", 0.7924, 0.7941, 0.4655], ["As", 0.111, 0.3783, 0.4176], ["As", 0.3863, 0.1257, 0.4206], ["As", 0.1148, 0.8647, 0.4156], ["As", 0.3867, 0.6191, 0.4238], ["As", 0.6192, 0.3876, 0.4051], ["As", 0.9031, 0.1279, 0.416], ["As", 0.618, 0.8854, 0.4243], ["As", 0.8851, 0.6335, 0.4178], ["Al", 0.0058, 0.2552, 0.3686], ["In", 0.2526, 0.9971, 0.3713], ["Al", 0.0003, 0.7495, 0.3686], ["In", 0.257, 0.5064, 0.3719], ["Al", 0.4961, 0.2499, 0.3694], ["In", 0.752, 0.0029, 0.3717], ["Al", 0.4914, 0.7486, 0.3749], ["In", 0.7601, 0.515, 0.3665], ["As", 0.1142, 0.125, 0.3233], ["As", 0.3858, 0.375, 0.3233], ["As", 0.1142, 0.625, 0.3233], ["As", 0.3858, 0.875, 0.3233], ["As", 0.6142, 0.125, 0.3233], ["As", 0.8858, 0.375, 0.3233], ["As", 0.6142, 0.625, 0.3233], ["As", 0.8858, 0.875, 0.3233], ["Al", 0.0, 0.0, 0.2771], ["In", 0.25, 0.25, 0.2771], ["Al", 0.0, 0.5, 0.2771], ["In", 0.25, 0.75, 0.2771], ["Al", 0.5, 0.0, 0.2771], ["In", 0.75, 0.25, 0.2771], ["Al", 0.5, 0.5, 0.2771], ["In", 0.75, 0.75, 0.2771], ["As", 0.1142, 0.375, 0.2309], ["As", 0.3858, 0.125, 0.2309], ["As", 0.1142, 0.875, 0.2309], ["As", 0.3858, 0.625, 0.2309], ["As", 0.6142, 0.375, 0.2309], ["As", 0.8858, 0.125, 0.2309], ["As", 0.6142, 0.875, 0.2309], ["As", 0.8858, 0.625, 0.2309], ["Al", 0.0, 0.25, 0.1847], ["In", 0.25, 0.0, 0.1847], ["Al", 0.0, 0.75, 0.1847], ["In", 0.25, 0.5, 0.1847], ["Al", 0.5, 0.25, 0.1847], ["In", 0.75, 0.0, 0.1847], ["Al", 0.5, 0.75, 0.1847], ["In", 0.75, 0.5, 0.1847], ["As", 0.1142, 0.125, 0.1385], ["As", 0.3858, 0.375, 0.1385], ["As", 0.1142, 0.625, 0.1385], ["As", 0.3858, 0.875, 0.1385], ["As", 0.6142, 0.125, 0.1385], ["As", 0.8858, 0.375, 0.1385], ["As", 0.6142, 0.625, 0.1385], ["As", 0.8858, 0.875, 0.1385], ["Al", 0.9944, 0.0031, 0.0904], ["In", 0.2465, 0.2546, 0.0897], ["Al", 0.0053, 0.5011, 0.0891], ["In", 0.254, 0.7458, 0.0927], ["Al", 0.4964, 0.0047, 0.0927], ["In", 0.7592, 0.2444, 0.0904], ["Al", 0.4995, 0.5023, 0.0953], ["In", 0.7548, 0.7516, 0.0894], ["As", 0.1127, 0.3749, 0.0393], ["As", 0.3931, 0.133, 0.0453], ["As", 0.1244, 0.8815, 0.0495], ["As", 0.3989, 0.6252, 0.0457], ["As", 0.6097, 0.378, 0.052], ["As", 0.8911, 0.1248, 0.0379], ["As", 0.6114, 0.8825, 0.0451], ["As", 0.8969, 0.6355, 0.0379], ["Al", 0.0458, 0.177, 0.9757], ["In", 0.2463, 0.0162, 0.9995], ["Al", 0.0688, 0.7431, 0.9972], ["In", 0.2844, 0.4832, 0.9987], ["Al", 0.5118, 0.2615, 0.9984], ["In", 0.7054, 0.0342, 0.9953], ["Al", 0.4692, 0.7829, 0.002], ["In", 0.7273, 0.5141, 0.0067], ["O", 0.0665, 0.9919, 0.5814], ["Zr", 0.8148, 0.4072, 0.55], ["La", 0.3471, 0.1452, 0.6495], ["O", 0.0372, 0.5789, 0.6631], ["La", 0.8381, 0.6225, 0.6326], ["O", 0.7968, 0.6526, 0.7119], ["O", 0.6727, 0.975, 0.7679], ["O", 0.962, 0.9774, 0.7683], ["O", 0.9462, 0.4209, 0.8757], ["O", 0.63, 0.3456, 0.6512], ["O", 0.723, 0.3104, 0.888], ["O", 0.2589, 0.6203, 0.858], ["O", 0.6388, 0.223, 0.7607], ["O", 0.3436, 0.5563, 0.9339], ["Zr", 0.5178, 0.6043, 0.9184], ["O", 0.6923, 0.5171, 0.5783], ["Zr", 0.7836, 0.2549, 0.9421], ["O", 0.2004, 0.7547, 0.7014], ["Zr", 0.5939, 0.7005, 0.541], ["O", 0.2079, 0.3025, 0.6327], ["O", 0.2568, 0.6037, 0.5243], ["O", 0.3008, 0.8116, 0.9038], ["Zr", 0.5497, 0.4701, 0.614], ["O", 0.4306, 0.8577, 0.7884], ["O", 0.7515, 0.768, 0.5302], ["O", 0.9182, 0.5402, 0.5698], ["O", 0.3702, 0.2683, 0.8626], ["O", 0.2094, 0.6551, 0.6051], ["La", 0.042, 0.9536, 0.9021], ["O", 0.056, 0.6068, 0.4939], ["La", 0.0935, 0.2543, 0.5779], ["O", 0.6547, 0.0834, 0.8475], ["O", 0.9986, 0.7349, 0.7539], ["O", 0.3676, 0.8825, 0.986], ["O", 0.9087, 0.3069, 0.5916], ["O", 0.81, 0.0836, 0.9414], ["O", 0.4739, 0.6986, 0.8516], ["Zr", 0.0806, 0.0616, 0.7191], ["Zr", 0.7479, 0.9869, 0.8929], ["Zr", 0.6548, 0.9247, 0.6407], ["O", 0.6621, 0.6128, 0.8723], ["Zr", 0.8089, 0.5392, 0.7599], ["O", 0.7605, 0.0241, 0.6032], ["Zr", 0.459, 0.9599, 0.5702], ["O", 0.1916, 0.5642, 0.7702], ["O", 0.0791, 0.5957, 0.9006], ["Zr", 0.1931, 0.9789, 0.543], ["O", 0.5821, 0.8395, 0.5922], ["O", 0.3112, 0.0789, 0.5682], ["O", 0.4188, 0.6893, 0.7274], ["O", 0.9729, 0.2009, 0.73], ["O", 0.4871, 0.4682, 0.8743], ["La", 0.9942, 0.4861, 0.9497], ["Zr", 0.5768, 0.2494, 0.5281], ["Zr", 0.2121, 0.4801, 0.637], ["O", 0.346, 0.0655, 0.9366], ["O", 0.6435, 0.6311, 0.7705], ["O", 0.4804, 0.2108, 0.7005], ["O", 0.081, 0.0349, 0.9657], ["O", 0.5914, 0.5991, 0.4925], ["O", 0.1976, 0.3758, 0.906], ["Zr", 0.5982, 0.3411, 0.7141], ["Zr", 0.0746, 0.8614, 0.7949], ["O", 0.2105, 0.2847, 0.5215], ["O", 0.9786, 0.7828, 0.8421], ["O", 0.5088, 0.757, 0.9488], ["Zr", 0.3321, 0.792, 0.8406], ["La", 0.5635, 0.2613, 0.8361], ["O", 0.1829, 0.1986, 0.7605], ["O", 0.8491, 0.5868, 0.8228], ["O", 0.4303, 0.9449, 0.8619], ["O", 0.4723, 0.3645, 0.4932], ["Zr", 0.3458, 0.5395, 0.7436], ["O", 0.0887, 0.7974, 0.9466], ["O", 0.4743, 0.0906, 0.7935], ["O", 0.7109, 0.2555, 0.5655], ["O", 0.1202, 0.0633, 0.4913], ["O", 0.2074, 0.8165, 0.5223], ["O", 0.9813, 0.4801, 0.756], ["O", 0.1744, 0.9322, 0.8416], ["O", 0.9082, 0.4022, 0.4951], ["Zr", 0.7817, 0.4748, 0.8705], ["Zr", 0.3227, 0.8494, 0.7375], ["O", 0.8206, 0.403, 0.9673], ["Zr", 0.073, 0.6105, 0.5589], ["O", 0.1907, 0.9643, 0.7554], ["O", 0.6804, 0.0562, 0.6851], ["Zr", 0.439, 0.9235, 0.9264], ["O", 0.1873, 0.0518, 0.6701], ["O", 0.6757, 0.4364, 0.8176], ["O", 0.4147, 0.9763, 0.7111], ["Zr", 0.2091, 0.6755, 0.9238], ["O", 0.4694, 0.6078, 0.5723], ["O", 0.641, 0.1657, 0.4727], ["O", 0.9766, 0.2464, 0.8161], ["O", 0.8853, 0.0434, 0.8584], ["O", 0.9121, 0.9172, 0.492], ["La", 0.8771, 0.8956, 0.5674], ["O", 0.513, 0.0641, 0.522], ["O", 0.5001, 0.4765, 0.7212], ["O", 0.3748, 0.4746, 0.6256], ["O", 0.9988, 0.7467, 0.5904], ["O", 0.8491, 0.6016, 0.9093], ["Zr", 0.059, 0.3112, 0.768], ["O", 0.6383, 0.2057, 0.9759], ["Zr", 0.3159, 0.4505, 0.8638], ["O", 0.1874, 0.2217, 0.9737], ["O", 0.9747, 0.2555, 0.9348], ["O", 0.9928, 0.9389, 0.6858], ["La", 0.3352, 0.4253, 0.5401], ["O", 0.6022, 0.9767, 0.9324], ["Zr", 0.8217, 0.7338, 0.8701], ["O", 0.3073, 0.874, 0.5927], ["La", 0.8287, 0.1137, 0.7954], ["O", 0.6205, 0.5922, 0.6541], ["La", 0.7672, 0.1998, 0.6306], ["O", 0.2312, 0.4903, 0.6999], ["O", 0.687, 0.3791, 0.5017], ["Zr", 0.553, 0.075, 0.7313], ["O", 0.5101, 0.037, 0.6219], ["O", 0.4104, 0.3157, 0.9634], ["La", 0.0608, 0.5789, 0.8286], ["Zr", 0.0644, 0.2906, 0.872], ["O", 0.626, 0.8225, 0.6953], ["O", 0.851, 0.8555, 0.9115], ["Zr", 0.0928, 0.6192, 0.7205], ["O", 0.458, 0.8068, 0.529], ["O", 0.4033, 0.4868, 0.8015], ["La", 0.8381, 0.8563, 0.7194], ["O", 0.1345, 0.4549, 0.5781], ["O", 0.2264, 0.7701, 0.7896], ["Zr", 0.5562, 0.5699, 0.8212], ["Zr", 0.5662, 0.9459, 0.8183], ["La", 0.2775, 0.0994, 0.818], ["O", 0.1544, 0.3841, 0.8257], ["O", 0.7499, 0.4142, 0.7274], ["Zr", 0.3297, 0.7177, 0.5627], ["O", 0.8014, 0.8175, 0.6398], ["O", 0.1626, 0.1527, 0.8797], ["O", 0.614, 0.5369, 0.958], ["O", 0.1494, 0.6176, 0.9836], ["Zr", 0.593, 0.6642, 0.709], ["Zr", 0.2961, 0.2282, 0.9272], ["O", 0.4929, 0.3349, 0.5752], ["O", 0.6952, 0.8533, 0.85], ["La", 0.1292, 0.8461, 0.6395]]}, "structure_after_r2scan": {"lattice_angstrom": [[11.771, 0.0, 0.0], [0.0, 11.771, 0.0], [0.0, 0.0, 31.86]], "sites_fractional": [["Al", 0.0016, 0.9815, 0.4598], ["In", 0.2079, 0.1975, 0.4606], ["Al", 0.9881, 0.4786, 0.4635], ["In", 0.2072, 0.6912, 0.4692], ["Al", 0.5438, 0.0453, 0.4649], ["In", 0.7721, 0.2678, 0.4497], ["Al", 0.5773, 0.446, 0.4742], ["In", 0.7899, 0.7816, 0.4628], ["As", 0.1139, 0.365, 0.4165], ["As", 0.3853, 0.1205, 0.4191], ["As", 0.1172, 0.8544, 0.4169], ["As", 0.3831, 0.6142, 0.4239], ["As", 0.6243, 0.3766, 0.4053], ["As", 0.9012, 0.1201, 0.4145], ["As", 0.6134, 0.8752, 0.4238], ["As", 0.8881, 0.6237, 0.4176], ["Al", 0.0025, 0.2507, 0.3678], ["In", 0.2487, 0.9915, 0.3713], ["Al", 0.9996, 0.7464, 0.3688], ["In", 0.2541, 0.503, 0.3719], ["Al", 0.4949, 0.2478, 0.3691], ["In", 0.7474, 0.998, 0.3717], ["Al", 0.4878, 0.7442, 0.3744], ["In", 0.7571, 0.5113, 0.3666], ["As", 0.1142, 0.125, 0.3233], ["As", 0.3858, 0.375, 0.3233], ["As", 0.1142, 0.625, 0.3233], ["As", 0.3858, 0.875, 0.3233], ["As", 0.6142, 0.125, 0.3233], ["As", 0.8858, 0.375, 0.3233], ["As", 0.6142, 0.625, 0.3233], ["As", 0.8858, 0.875, 0.3233], ["Al", 0.0, 0.0, 0.2771], ["In", 0.25, 0.25, 0.2771], ["Al", 0.0, 0.5, 0.2771], ["In", 0.25, 0.75, 0.2771], ["Al", 0.5, 0.0, 0.2771], ["In", 0.75, 0.25, 0.2771], ["Al", 0.5, 0.5, 0.2771], ["In", 0.75, 0.75, 0.2771], ["As", 0.1142, 0.375, 0.2309], ["As", 0.3858, 0.125, 0.2309], ["As", 0.1142, 0.875, 0.2309], ["As", 0.3858, 0.625, 0.2309], ["As", 0.6142, 0.375, 0.2309], ["As", 0.8858, 0.125, 0.2309], ["As", 0.6142, 0.875, 0.2309], ["As", 0.8858, 0.625, 0.2309], ["Al", 0.0, 0.25, 0.1847], ["In", 0.25, 0.0, 0.1847], ["Al", 0.0, 0.75, 0.1847], ["In", 0.25, 0.5, 0.1847], ["Al", 0.5, 0.25, 0.1847], ["In", 0.75, 0.0, 0.1847], ["Al", 0.5, 0.75, 0.1847], ["In", 0.75, 0.5, 0.1847], ["As", 0.1142, 0.125, 0.1385], ["As", 0.3858, 0.375, 0.1385], ["As", 0.1142, 0.625, 0.1385], ["As", 0.3858, 0.875, 0.1385], ["As", 0.6142, 0.125, 0.1385], ["As", 0.8858, 0.375, 0.1385], ["As", 0.6142, 0.625, 0.1385], ["As", 0.8858, 0.875, 0.1385], ["Al", 0.9976, 0.0007, 0.0911], ["In", 0.2482, 0.252, 0.09], ["Al", 0.0027, 0.5, 0.0894], ["In", 0.2503, 0.7506, 0.0937], ["Al", 0.4961, 0.003, 0.092], ["In", 0.7567, 0.2468, 0.0912], ["Al", 0.501, 0.4994, 0.0954], ["In", 0.7528, 0.7499, 0.0902], ["As", 0.1066, 0.3681, 0.0417], ["As", 0.385, 0.1241, 0.0441], ["As", 0.1153, 0.8733, 0.0479], ["As", 0.3978, 0.6298, 0.0496], ["As", 0.5988, 0.365, 0.0515], ["As", 0.8999, 0.1317, 0.0404], ["As", 0.6102, 0.8766, 0.0447], ["As", 0.887, 0.6299, 0.038], ["Al", 0.0428, 0.1674, 0.9744], ["In", 0.2392, 0.0038, 0.998], ["Al", 0.0512, 0.7342, 0.9962], ["In", 0.2606, 0.5009, 0.0089], ["Al", 0.5098, 0.2404, 0.9961], ["In", 0.7273, 0.027, 0.0043], ["Al", 0.4672, 0.7758, 0.0012], ["In", 0.7225, 0.4975, 0.0076], ["O", 0.0445, 0.9791, 0.5792], ["Zr", 0.8185, 0.3851, 0.5497], ["La", 0.3321, 0.1191, 0.6554], ["O", 0.9903, 0.5844, 0.6681], ["La", 0.8216, 0.6128, 0.6295], ["O", 0.766, 0.6545, 0.7108], ["O", 0.647, 0.9428, 0.7673], ["O", 0.9382, 0.9534, 0.7676], ["O", 0.9287, 0.4004, 0.8733], ["O", 0.6198, 0.3256, 0.6523], ["O", 0.711, 0.2851, 0.8894], ["O", 0.2482, 0.5978, 0.8574], ["O", 0.6316, 0.202, 0.7596], ["O", 0.3282, 0.5571, 0.9473], ["Zr", 0.4984, 0.5807, 0.9249], ["O", 0.7008, 0.478, 0.5839], ["Zr", 0.7777, 0.2327, 0.9427], ["O", 0.1736, 0.7465, 0.7006], ["Zr", 0.569, 0.7118, 0.5314], ["O", 0.2115, 0.2828, 0.6317], ["O", 0.2662, 0.5896, 0.5265], ["O", 0.2963, 0.7839, 0.9023], ["Zr", 0.5504, 0.4533, 0.6121], ["O", 0.3816, 0.8674, 0.7875], ["O", 0.7352, 0.7582, 0.5259], ["O", 0.9152, 0.5233, 0.5665], ["O", 0.3572, 0.2493, 0.8574], ["O", 0.1897, 0.6397, 0.607], ["La", 0.026, 0.9405, 0.9022], ["O", 0.0612, 0.5816, 0.4929], ["La", 0.0961, 0.2281, 0.576], ["O", 0.6399, 0.0521, 0.8454], ["O", 0.9731, 0.6977, 0.7589], ["O", 0.3617, 0.8706, 0.986], ["O", 0.9118, 0.2821, 0.5902], ["O", 0.7998, 0.0573, 0.9435], ["O", 0.468, 0.7123, 0.8338], ["Zr", 0.0568, 0.0414, 0.7194], ["Zr", 0.7287, 0.9645, 0.8945], ["Zr", 0.6285, 0.9121, 0.6367], ["O", 0.6363, 0.5922, 0.8754], ["Zr", 0.8009, 0.5398, 0.7573], ["O", 0.7413, 0.0131, 0.6026], ["Zr", 0.433, 0.9549, 0.5658], ["O", 0.1746, 0.5278, 0.7673], ["O", 0.0639, 0.5802, 0.8991], ["Zr", 0.1686, 0.949, 0.5414], ["O", 0.5687, 0.8435, 0.5821], ["O", 0.285, 0.0588, 0.5623], ["O", 0.4, 0.6802, 0.7282], ["O", 0.9484, 0.1794, 0.7278], ["O", 0.4479, 0.4719, 0.8756], ["La", 0.9801, 0.4678, 0.9471], ["Zr", 0.5768, 0.2341, 0.527], ["Zr", 0.214, 0.4577, 0.6316], ["O", 0.3216, 0.0458, 0.9348], ["O", 0.6238, 0.6059, 0.7699], ["O", 0.4666, 0.1955, 0.7025], ["O", 0.0721, 0.0249, 0.9653], ["O", 0.5791, 0.5844, 0.4919], ["O", 0.1861, 0.3569, 0.9001], ["Zr", 0.5852, 0.3278, 0.7141], ["Zr", 0.05, 0.8347, 0.7943], ["O", 0.2048, 0.2699, 0.5191], ["O", 0.9572, 0.7622, 0.8428], ["O", 0.5042, 0.7419, 0.9486], ["Zr", 0.3056, 0.7726, 0.8376], ["La", 0.5501, 0.232, 0.8352], ["O", 0.1591, 0.1748, 0.757], ["O", 0.8251, 0.5664, 0.8225], ["O", 0.4074, 0.934, 0.8602], ["O", 0.4735, 0.3458, 0.4903], ["Zr", 0.3311, 0.5272, 0.7411], ["O", 0.0826, 0.7856, 0.9458], ["O", 0.4623, 0.0743, 0.7926], ["O", 0.7109, 0.2354, 0.5645], ["O", 0.1111, 0.0471, 0.4906], ["O", 0.1666, 0.778, 0.5298], ["O", 0.961, 0.4564, 0.7555], ["O", 0.1562, 0.901, 0.8412], ["O", 0.9041, 0.3804, 0.4913], ["Zr", 0.7611, 0.4521, 0.8705], ["Zr", 0.3006, 0.8385, 0.734], ["O", 0.8089, 0.3833, 0.9676], ["Zr", 0.0659, 0.6016, 0.5576], ["O", 0.1652, 0.9427, 0.7559], ["O", 0.6682, 0.0313, 0.6855], ["Zr", 0.421, 0.907, 0.9245], ["O", 0.1643, 0.0288, 0.6705], ["O", 0.6448, 0.4117, 0.8231], ["O", 0.394, 0.9675, 0.7092], ["Zr", 0.1968, 0.6566, 0.9238], ["O", 0.4829, 0.617, 0.5734], ["O", 0.6463, 0.1502, 0.4726], ["O", 0.9553, 0.2251, 0.8145], ["O", 0.8696, 0.0259, 0.8608], ["O", 0.9036, 0.9058, 0.4899], ["La", 0.8535, 0.8837, 0.5654], ["O", 0.5021, 0.0574, 0.5194], ["O", 0.4775, 0.4595, 0.7155], ["O", 0.3683, 0.4704, 0.6137], ["O", 0.9752, 0.7328, 0.5889], ["O", 0.8291, 0.5772, 0.9098], ["Zr", 0.0357, 0.2906, 0.7657], ["O", 0.6427, 0.1842, 0.9807], ["Zr", 0.2945, 0.4227, 0.8528], ["O", 0.182, 0.2173, 0.9715], ["O", 0.9649, 0.2388, 0.9336], ["O", 0.9658, 0.9235, 0.6841], ["La", 0.3334, 0.4068, 0.5351], ["O", 0.5788, 0.9631, 0.9266], ["Zr", 0.8037, 0.7133, 0.8715], ["O", 0.2882, 0.859, 0.5932], ["La", 0.8118, 0.0886, 0.7973], ["O", 0.6067, 0.5732, 0.6536], ["La", 0.7623, 0.1838, 0.6307], ["O", 0.2193, 0.5017, 0.6923], ["O", 0.6856, 0.3674, 0.5028], ["Zr", 0.5398, 0.0585, 0.733], ["O", 0.4841, 0.0217, 0.6202], ["O", 0.4232, 0.2769, 0.9541], ["La", 0.0404, 0.5577, 0.8268], ["Zr", 0.049, 0.2686, 0.8691], ["O", 0.5922, 0.8063, 0.6892], ["O", 0.8324, 0.8334, 0.9132], ["Zr", 0.0783, 0.6063, 0.7195], ["O", 0.4186, 0.8034, 0.5257], ["O", 0.3929, 0.4642, 0.7975], ["La", 0.8017, 0.8545, 0.7149], ["O", 0.1287, 0.4391, 0.576], ["O", 0.1968, 0.7391, 0.7878], ["Zr", 0.5376, 0.5553, 0.8227], ["Zr", 0.5444, 0.9119, 0.8195], ["La", 0.2644, 0.0673, 0.8146], ["O", 0.1332, 0.3596, 0.8213], ["O", 0.7282, 0.414, 0.729], ["Zr", 0.322, 0.6978, 0.5694], ["O", 0.7735, 0.8066, 0.6357], ["O", 0.1446, 0.1302, 0.8754], ["O", 0.5963, 0.5098, 0.9621], ["O", 0.1238, 0.605, 0.984], ["Zr", 0.5774, 0.6473, 0.708], ["Zr", 0.2898, 0.2141, 0.9242], ["O", 0.4917, 0.3202, 0.5731], ["O", 0.6804, 0.8296, 0.8507], ["La", 0.1006, 0.8308, 0.6383]]}, "definitions": "The barrier for holes is the channel's valence edge less the insulator's, and that for electrons is the insulator's conduction edge less the channel's. By our own rule, the glass's valence edge passes over one filled level for every 20 anions, which in oxides usually puts it 0.2 to 0.7 eV under the highest, and with nitrogen can put it further. Its conduction edge passes over up to as many empty levels that are spread over fewer than ten atoms.", "run_times": ["r²SCAN and HSE06 on the channel's crystal in our DFT code (8 atoms): 322 s on 16 vCPUs (Intel Xeon).", "melt, quench and vibrations of the glass with PET-MAD, 6 runs (97 atoms): 1,274 to 2,112 s each on 4 vCPUs (AMD EPYC, Intel Xeon).", "r²SCAN relaxation of the glass in our DFT code, 6 runs (97 atoms): 145 to 419 s each on 16 vCPUs (AMD EPYC).", "levels of the glass in our DFT code, once with HSE06 and twice with dielectric-dependent PBE0, 6 runs (97 atoms): 240 to 477 s each on 16 vCPUs (AMD EPYC, Intel Xeon).", "melt and quench of the insulator on the channel with PET-MAD, 10 runs (234 atoms): 536 to 1,420 s each on 16 vCPUs (AMD EPYC, Intel Xeon).", "r²SCAN relaxation of the stack in our DFT code, 10 runs (234 atoms): 281 to 722 s each on 16 vCPUs (AMD EPYC, Intel Xeon)."]}